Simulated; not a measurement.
{"formula": "AgPd2S3", "space_group": "P-3m1", "property": "spin–orbit splittings at the band edges", "method": {"name": "r²SCAN with spin–orbit coupling", "program": "dft", "known_error": "In our tests on 11 semiconductors with no atom heavier than tellurium, r²SCAN's split-off energies were typically 5% under the measured ones (in Carrier and Wei, arXiv:cond-mat/0403409), while its gaps are usually too narrow, and its spin splittings have had only one test against measurement (Sakano et al., arXiv:1205.3005)."}, "notes": ["The bands, and so the gap, were made self-consistent with spin–orbit coupling, with no atom moved.", "The crystal has an inversion, which with time reversal keeps every level twofold, so no band's spins are split.", "Coordinates of k are in the reciprocal axes of the conventional cell.", "The remaining notes are on the crystal's structure and ground state.", "r²SCAN puts Cu's and Ag's filled d levels too high, so such a compound's gap is typically 0.6 to 1.1 eV too narrow, and can close."], "values": {"r²SCAN_gap_without_the_coupling_eV": 0.17, "r²SCAN_gap_with_the_coupling_eV": 0.16, "valence_top_at": "near k = (0.33, 0.33, 0.27)", "conduction_bottom_at": "M", "valence_spin_splitting_meV": 0, "valence_spin_splitting_coefficient_α_eV_Å": 0, "conduction_spin_splitting_meV": 0, "conduction_spin_splitting_coefficient_α_eV_Å": 0}, "structure": {"cell": {"a": 7.032, "c": 5.161}, "sites": [["Ag", "2d", "1/3", "2/3", 0.3837], ["Pd", "1a", 0, 0, 0], ["Pd", "3e", 0.5, 0, 0], ["S", "6i", 0.173, 0.827, 0.7654]], "relaxed_in": "r²SCAN", "starting_structure": "a calculated one from the Alexandria database"}, "ground_state": {"method": "r²SCAN", "program": "dft", "energy_above_hull_meV_per_atom": 29, "magnetic_order": "none"}, "notes_on_the_results": {"notes": ["Without the coupling, neither edge is a threefold level that lies clear of the other bands, so no split-off energy is given."]}, "run_times": {"this_property": ["r²SCAN+SOC single point with band energies (12 atoms, 72 k-points, with a search for the band edges over many further k-points): 9 s on 16 vCPUs (AMD EPYC)."]}}